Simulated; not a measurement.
{"material": "amorphous SiO₂/largely crystalline HfO₂ with an oxide layer of 50% Ca and 50% Mg", "family": "dipole layers between amorphous silica and largely crystalline hafnia", "design": {"dopant": "Mg", "codopant": "Ca", "share": 50}, "added_cations_1e14_per_cm2": {"Ca": 3.63, "Mg": 3.63}, "method": "Learned potentials made this structure. NEP89 quenched the two films, and PET-MAD relaxed them, and then, with every mass set to 25 u, melted the middle of the stack at 5000 K, held it at 3200 K for 4.5 ps, cooled it to 1400 K in 9 ps and then to 100 K, and relaxed it. r²SCAN at 500 eV (PAW, Γ point, dipole correction) then relaxed it for up to 12 steps, towards 0.12 eV/Å. Atoms tagged 0 stayed where the potentials put them, and those tagged 2 moved as one body. The undoped stacks' and crystalline oxides' values were calculated beforehand in the DFT code, with the same PAW files. A threshold shift is the vacuum step of a blank, which is the same stack with a layer of HfO₂, less this stack's.", "check_against_measurements": "This method missed its check: for six elements, differences between mean shifts were 0.32 V off, where 0.25 was allowed and predicting no change gives 0.44. That supports a large change's direction, and not its size. The other quantities are unchecked. No measured shift was compared for Ca.", "limits": "There is no silicon channel, gate metal or fixed charge, and the layer was put at the interface by hand. The potentials have no explicit long-range electrostatics. PET-MAD's energies favour large dipoles more than r²SCAN's do, so it probably exaggerates differences between layers. The slab's free faces can set its gap. The melt's height is fixed by an assumed volume for each oxide, which the added thickness mostly repeats.", "note": "This is one small glass. Its step scatters from glass to glass by 0.6 to 1.2 V, depending on the layer, so only the mean of many is a prediction. A state's shares are as the DFT code divides it among the atoms, and another division would give other shares.", "zero_of_the_shifts": "The blank only adds HfO₂ to HfO₂, which should shift nothing, yet its vacuum step lies 0.26 ± 0.05 V from that of the stack with no layer, for an unknown cause. So the zero of these shifts is unsure by about that much, and those from the blank were mostly more negative than the measured ones.", "threshold_shift_of_all_cells_V": {"mean": -0.598, "standard_error": 0.076, "cells": 128, "mean_from_the_stack_with_no_layer": -0.333}, "r2SCAN": {"vacuum_step_hafnia_less_silica_eV": -0.1, "slab_gap_eV": 2.601, "highest_filled_state_shares": {"O": 0.94, "Si": 0.0, "Hf": 0.03, "Ca": 0.01, "Mg": 0.01}, "lowest_empty_state_shares": {"O": 0.48, "Si": 0.51, "Hf": 0.0, "Ca": 0.0, "Mg": 0.01}, "threshold_shift_V": -1.393, "largest_force_left_eV_per_angstrom": 0.09, "dopants": {"Ca": {"effective_coordination_number": 5.18, "oxygen_bond_angstrom": 2.337, "share_of_its_oxygens_on_Si": 0.59, "share_of_its_oxygens_on_Hf": 0.47}, "Mg": {"effective_coordination_number": 4.37, "oxygen_bond_angstrom": 1.985, "share_of_its_oxygens_on_Si": 0.44, "share_of_its_oxygens_on_Hf": 0.69}}, "Si_O_Si_bridges": 41, "oxygens_on_one_Si": 13, "O_O_bonds": 0}, "HSE06_on_that_structure": {"vacuum_step_hafnia_less_silica_eV": -0.199, "slab_gap_eV": 3.632}, "structure_from_the_learned_potentials": {"cell_angstrom": [10.5, 10.5, 28.0], "elements": "O Si Si O O Si Si O O Si O O Si O O O O O Si O O O O O O O O O Si O O Si O O O Si Si O O O Si O O O Si O O Si O O Si Si Si O Si O O O O Si O O Si Si Si O Si Si O O O O Hf Hf O Hf Hf O O O Hf Hf O O O O O O O O O O Hf O O O Hf Hf Hf O O O O O O Hf O Hf O O O O O O O O O Hf Hf Hf O O O Hf O O O Hf O O Hf Hf Hf O O Hf O O Hf O O Hf O Hf O Ca O Mg Ca Mg Mg O O Ca O Mg O Ca O O", "tags": "1000101111101001001100001010101011101111000010000101110001101010001001101211121122121222121222211212211122211212112222212111111212112122221111221111111111111111", "positions_angstrom": [[2.392, 2.142, 18.679], [2.773, 7.508, 5.917], [5.548, 6.995, 6.721], [3.584, 1.217, 7.662], [2.766, 1.021, 10.306], [3.217, 6.475, 8.428], [9.712, 5.332, 10.435], [4.096, 10.112, 12.045], [4.807, 10.084, 9.553], [5.119, 9.359, 11.007], [7.589, 2.606, 9.021], [2.497, 7.604, 7.517], [0.457, 3.613, 15.673], [8.548, 8.969, 5.759], [0.393, 4.509, 6.496], [4.069, 2.937, 14.874], [6.854, 7.806, 7.233], [10.115, 5.268, 8.859], [4.018, 1.016, 9.232], [2.561, 7.438, 12.406], [9.142, 8.653, 8.33], [6.147, 5.694, 5.96], [2.276, 0.732, 5.53], [8.913, 0.657, 7.296], [1.448, 3.058, 14.481], [10.33, 0.14, 5.152], [3.087, 1.671, 12.969], [8.212, 4.478, 7.203], [2.736, 2.116, 14.531], [4.796, 1.503, 5.38], [8.331, 6.33, 10.523], [2.027, 4.667, 6.45], [2.993, 6.594, 10.034], [8.851, 4.066, 11.044], [4.979, 2.236, 9.682], [0.05, 9.358, 8.75], [6.115, 3.296, 9.235], [9.092, 10.35, 12.093], [7.06, 1.624, 11.768], [4.284, 5.463, 12.392], [6.69, 4.342, 6.66], [7.545, 0.778, 5.036], [4.416, 7.71, 5.765], [2.776, 3.269, 6.04], [7.772, 0.326, 11.282], [5.593, 3.934, 7.802], [2.401, 5.958, 5.482], [9.656, 5.201, 7.311], [9.346, 6.672, 6.7], [6.683, 9.545, 11.491], [8.824, 0.057, 5.764], [2.721, 0.522, 11.873], [10.426, 9.7, 12.85], [0.816, 9.097, 10.024], [1.202, 10.078, 5.857], [2.55, 5.073, 7.938], [4.798, 6.534, 8.082], [0.422, 5.776, 11.324], [6.269, 4.457, 10.335], [6.364, 1.635, 5.793], [7.134, 5.548, 12.669], [6.475, 1.238, 7.375], [7.498, 5.011, 11.237], [3.366, 1.736, 6.147], [7.773, 1.135, 8.358], [0.888, 9.844, 7.448], [3.728, 6.74, 11.587], [8.456, 7.984, 7.025], [6.737, 3.186, 5.548], [4.961, 7.765, 11.152], [8.099, 0.206, 9.649], [1.851, 8.677, 5.264], [4.291, 3.526, 18.799], [4.485, 2.271, 22.538], [1.251, 4.359, 16.98], [8.1, 3.954, 18.764], [0.749, 8.787, 18.802], [2.734, 1.123, 22.962], [4.426, 9.514, 17.427], [2.472, 0.934, 15.594], [2.732, 10.189, 21.435], [6.237, 10.187, 21.433], [0.812, 7.337, 16.079], [4.485, 3.524, 20.956], [6.0, 7.404, 18.964], [6.237, 8.814, 22.903], [9.735, 8.813, 22.914], [7.996, 8.776, 20.952], [4.12, 6.8, 17.308], [2.732, 6.375, 22.964], [7.01, 10.186, 18.705], [4.485, 0.8, 21.148], [9.732, 4.933, 21.439], [7.984, 6.052, 21.144], [6.236, 1.122, 22.961], [2.77, 9.862, 19.36], [9.361, 8.264, 16.096], [4.484, 7.522, 22.535], [4.66, 4.98, 14.33], [0.976, 8.776, 20.952], [7.987, 3.526, 20.955], [9.797, 10.151, 19.408], [6.028, 0.734, 15.452], [8.99, 10.266, 16.578], [0.984, 0.803, 21.146], [2.731, 4.935, 21.442], [4.483, 6.049, 21.149], [0.838, 3.41, 18.839], [4.671, 1.801, 17.771], [6.236, 3.564, 22.91], [1.196, 10.041, 17.332], [7.987, 0.803, 21.143], [2.175, 7.364, 18.676], [10.37, 2.334, 16.45], [0.983, 3.524, 20.959], [2.73, 8.815, 22.903], [6.234, 6.374, 22.962], [7.987, 2.27, 22.537], [6.234, 4.936, 21.438], [6.123, 6.294, 17.195], [4.486, 8.774, 20.952], [10.122, 4.71, 14.915], [2.687, 4.672, 19.245], [5.906, 2.528, 16.258], [8.858, 7.252, 14.517], [10.346, 9.804, 14.444], [9.84, 4.864, 19.322], [7.986, 7.522, 22.534], [2.918, 5.658, 15.066], [9.73, 3.562, 22.913], [8.597, 0.761, 18.216], [3.022, 0.491, 17.622], [0.981, 7.523, 22.536], [4.967, 4.319, 17.071], [9.731, 6.37, 22.964], [9.735, 10.184, 21.437], [9.734, 1.119, 22.964], [0.982, 6.05, 21.148], [4.109, 8.159, 18.847], [9.631, 7.837, 18.14], [6.17, 4.489, 19.348], [2.216, 6.2, 16.876], [2.734, 3.564, 22.914], [0.984, 2.269, 22.541], [9.594, 2.386, 19.015], [7.988, 5.151, 14.764], [7.787, 5.138, 17.19], [7.796, 8.302, 18.936], [0.792, 6.43, 13.843], [1.157, 7.533, 11.104], [6.286, 9.766, 16.786], [6.352, 3.556, 14.579], [7.433, 2.4, 17.59], [5.618, 1.608, 13.372], [5.862, 6.242, 15.182], [0.341, 0.527, 15.856], [7.33, 8.023, 16.777], [8.036, 7.682, 12.494], [10.345, 8.161, 12.414], [1.293, 10.44, 12.287]]}, "structure_after_r2SCAN": {"cell_angstrom": [10.5, 10.5, 28.0], "elements": "O Si Si O O Si Si O O Si O O Si O O O O O Si O O O O O O O O O Si O O Si O O O Si Si O O O Si O O O Si O O Si O O Si Si Si O Si O O O O Si O O Si Si Si O Si Si O O O O Hf Hf O Hf Hf O O O Hf Hf O O O O O O O O O O Hf O O O Hf Hf Hf O O O O O O Hf O Hf O O O O O O O O O Hf Hf Hf O O O Hf O O O Hf O O Hf Hf Hf O O Hf O O Hf O O Hf O Hf O Ca O Mg Ca Mg Mg O O Ca O Mg O Ca O O", "tags": "1000101111101001001100001010101011101111000010000101110001101010001001101211121122121222121222211212211122211212112222212111111212112122221111221111111111111111", "positions_angstrom": [[1.956, 2.933, 18.503], [2.773, 7.508, 5.917], [5.548, 6.995, 6.721], [3.584, 1.217, 7.662], [2.622, 1.225, 10.237], [3.217, 6.475, 8.428], [9.65, 5.435, 10.407], [3.876, 10.394, 12.073], [4.66, 10.189, 9.608], [4.924, 9.582, 11.114], [7.591, 2.627, 8.993], [2.497, 7.604, 7.517], [0.001, 4.084, 15.438], [8.548, 8.969, 5.759], [0.393, 4.509, 6.496], [3.652, 3.46, 14.739], [6.854, 7.806, 7.233], [10.115, 5.268, 8.859], [3.924, 1.117, 9.248], [2.415, 7.715, 12.347], [9.142, 8.653, 8.33], [6.147, 5.694, 5.96], [2.276, 0.732, 5.53], [8.913, 0.657, 7.296], [1.067, 3.576, 14.268], [10.33, 0.14, 5.152], [2.792, 2.073, 12.816], [8.212, 4.478, 7.203], [2.355, 2.627, 14.325], [4.796, 1.503, 5.38], [8.264, 6.419, 10.338], [2.027, 4.667, 6.45], [2.973, 6.662, 10.017], [8.774, 4.204, 11.05], [4.918, 2.313, 9.679], [0.05, 9.358, 8.75], [6.112, 3.31, 9.243], [8.906, 10.692, 12.099], [6.86, 1.907, 11.643], [4.063, 5.68, 12.452], [6.69, 4.342, 6.66], [7.545, 0.778, 5.036], [4.416, 7.71, 5.765], [2.776, 3.269, 6.04], [7.567, 0.566, 11.287], [5.593, 3.934, 7.802], [2.401, 5.958, 5.482], [9.656, 5.201, 7.311], [9.346, 6.672, 6.7], [6.483, 9.815, 11.576], [8.824, 0.057, 5.764], [2.52, 0.806, 11.826], [10.229, 9.962, 12.756], [0.864, 9.235, 10.009], [1.202, 10.078, 5.857], [2.55, 5.073, 7.938], [4.798, 6.534, 8.082], [0.312, 5.954, 11.312], [6.218, 4.515, 10.299], [6.364, 1.635, 5.793], [7.028, 5.834, 12.511], [6.475, 1.238, 7.375], [7.431, 5.169, 11.154], [3.366, 1.736, 6.147], [7.773, 1.135, 8.358], [0.888, 9.844, 7.448], [3.577, 6.941, 11.592], [8.456, 7.984, 7.025], [6.737, 3.186, 5.548], [4.82, 7.985, 11.241], [7.943, 0.233, 9.677], [1.851, 8.677, 5.264], [3.812, 4.292, 18.578], [3.983, 3.146, 22.329], [0.717, 4.869, 16.757], [7.641, 4.705, 18.576], [0.258, 9.549, 18.64], [2.232, 1.998, 22.753], [3.973, 10.271, 17.24], [2.065, 1.471, 15.398], [2.23, 11.064, 21.226], [5.736, 11.062, 21.224], [0.319, 7.805, 16.118], [3.983, 4.399, 20.748], [5.558, 8.273, 18.805], [5.735, 9.69, 22.694], [9.233, 9.688, 22.706], [7.494, 9.651, 20.743], [3.678, 7.487, 17.228], [2.231, 7.25, 22.755], [6.696, 11.041, 18.276], [3.983, 1.675, 20.938], [9.23, 5.809, 21.23], [7.482, 6.927, 20.935], [5.734, 1.997, 22.752], [2.304, 10.672, 19.178], [8.932, 8.816, 15.946], [3.982, 8.397, 22.326], [4.182, 5.541, 14.487], [0.475, 9.651, 20.743], [7.485, 4.401, 20.746], [9.331, 10.998, 19.172], [5.641, 1.387, 15.216], [8.632, 10.833, 16.206], [0.482, 1.678, 20.937], [2.23, 5.81, 21.233], [3.982, 6.924, 20.94], [0.364, 4.156, 18.688], [4.251, 2.518, 17.69], [5.734, 4.439, 22.7], [0.76, 10.749, 17.167], [7.485, 1.678, 20.934], [1.723, 8.155, 18.571], [9.843, 2.769, 16.096], [0.482, 4.4, 20.75], [2.229, 9.69, 22.694], [5.733, 7.249, 22.753], [7.485, 3.145, 22.328], [5.733, 5.811, 21.23], [5.702, 7.056, 17.083], [3.984, 9.649, 20.743], [9.67, 5.175, 14.665], [2.184, 5.513, 18.909], [5.465, 3.098, 16.124], [8.462, 7.776, 14.37], [10.212, 10.018, 14.346], [9.366, 5.646, 19.122], [7.484, 8.397, 22.326], [2.422, 6.27, 15.088], [9.228, 4.437, 22.704], [8.315, 1.532, 17.748], [2.563, 1.236, 17.464], [0.479, 8.398, 22.327], [4.459, 4.986, 16.791], [9.23, 7.245, 22.755], [9.233, 11.059, 21.228], [9.233, 1.994, 22.755], [0.48, 6.926, 20.939], [3.649, 8.944, 18.678], [9.135, 8.599, 18.045], [5.665, 5.328, 19.086], [1.77, 6.759, 16.951], [2.233, 4.44, 22.705], [0.482, 3.144, 22.332], [9.156, 3.167, 18.741], [7.56, 5.722, 14.716], [7.383, 5.932, 17.057], [7.339, 9.184, 18.743], [0.465, 6.911, 13.919], [0.998, 7.695, 11.12], [5.84, 10.428, 16.535], [5.94, 4.174, 14.512], [7.058, 3.178, 17.33], [5.356, 2.405, 13.153], [5.449, 6.888, 15.068], [-0.008, 0.999, 15.55], [6.874, 8.708, 16.586], [7.817, 7.933, 12.283], [10.114, 8.442, 12.257], [1.086, 10.721, 12.208]]}, "run_times": ["melt and quench of 2 cells with the learned potential PET-MAD, 64 runs (160 atoms): 2,110 to 10,808 s each on 4 vCPUs (AMD EPYC, Intel Xeon).", "r²SCAN relaxation, 128 runs (160 atoms): 82 to 822 s each on 16 vCPUs (AMD EPYC, Intel Xeon).", "HSE06 single point, 4 runs (160 atoms): 378 to 899 s each on 16 vCPUs (AMD EPYC, Intel Xeon)."]}